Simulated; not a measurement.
{"formula": "CrRhPd2", "space_group": "P4/mmm", "property": "magnetic ground state among collinear orders", "method": {"name": "r²SCAN", "program": "dft", "known_error": "On metals of V to Ni other than oxides and halides in our tests, it told rightly whether a magnet has a net moment or is an antiferromagnet in 82 of 96, made strong magnets' net moments 14% too large on average, and gave moments to 13 of 22 that have no magnetic order. Its competing phases and elements may have used any of our builds. Put on one zero, their energies agreed within 0.13 meV per atom in nine of ten, but about one magnetic run in fifty ended in another state."}, "notes": ["The moments are spins alone, and a site's is that within a sphere whose radius is about 0.4 of its atom's shortest bond.", "r²SCAN puts the magnetic metals Cr, Fe and Co too low in energy beside many of their compounds, so one that has been made can seem unstable, most of all where that element is among its competing phases.", "Plain r²SCAN's moments in the antiferromagnetic metals that we tested were about right where the measured ones are large, but 1 to 2 μB too high where those are about 2 μB or less. Plain r²SCAN also gives moments, small or large, to many metals that have no magnetic order."], "caution": "Some of these results are doubtful; see the notes after them.", "structure": {"cell": {"a": 3.861, "c": 3.852}, "sites": [["Cr", "1a", 0, 0, 0], ["Rh", "1c", 0.5, 0.5, 0], ["Pd", "2e", 0, 0.5, 0.5]], "relaxed_in": "r²SCAN", "starting_structure": "a calculated one from the Alexandria database"}, "values": {"magnetic_order": "antiferromagnetic", "kind_of_order_is_decided_in_this_method": true, "net_moment_μB_per_formula_unit": 0.0, "site_moments_μB": {"Cr": [3.27, -3.27]}, "list_of_orders": [{"order": "the ground state's order (spins opposed in all of the Cr–Cr pairs at 3.86 Å)", "energy_meV_per_magnetic_atom": -85}, {"order": "parallel spins on Cr with Rh opposed", "energy_meV_per_magnetic_atom": 0}, {"order": "spins opposed in 1/3 of the Cr–Cr pairs at 3.86 Å", "energy_meV_per_magnetic_atom": 72}, {"order": "spins opposed in 2/3 of the Cr–Cr pairs at 3.86 Å", "energy_meV_per_magnetic_atom": 86}]}, "ground_state": {"method": "r²SCAN", "program": "dft", "energy_above_hull_meV_per_atom": 74}, "notes_on_the_results": {"notes": ["By their coarse meshes of k-points, the list's energies can be several meV off.", "Spins are opposed in all of the Cr–Cr pairs at 3.86 Å and in none at 5.46 Å. The spins form alternating (111) layers, 2.2 Å apart.", "This is the lowest state found from seven collinear starts. The list's distances and energies, per Cr, are from rougher runs with fewer k-points, on the structure relaxed from parallel spins. With the two compared states relaxed and with the full k-points, this state lies 93 meV per Cr below the state whose large Cr spins are parallel. The list leaves out further states, from +82 up."]}}